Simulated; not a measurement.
{"formula": "Li8Nd7Ge10", "space_group": "Cmmm", "property": "plasma frequency and Fermi velocity", "method": {"name": "r²SCAN", "program": "Our DFT code and BoltzTraP2 26.3.1", "known_error": "In our tests on 28 metals, its plasma frequencies missed the measured ones by 13% in the median and were mostly too high, most of all in the magnets Fe and FeSn, at 1.7 and 2.6 times the measured."}, "notes": ["BoltzTraP2 interpolated the bands from 3700 irreducible k-points. The sums over the Fermi surface are at 300 K, without spin–orbit coupling. The plasma frequency is Drude's, unscreened. All electrons are taken to have one mean free path λ, which isn't calculated. Correlations that make electrons heavier are left out.", "The remaining notes are on the crystal's structure and ground state.", "Nd is calculated as trivalent, with its 4f electrons held in the core, so their moment and levels are left out. Its PAW file is pslibrary's, regenerated with an added f projector that was set by agreement with VASP."], "structure": {"cell": {"a": 6.894, "b": 33.477, "c": 4.429}, "sites": [["Li", "8p", 0.1882, 0.3568, 0], ["Li", "8q", 0.1904, 0.0753, 0.5], ["Nd", "2a", 0, 0, 0], ["Nd", "4i", 0, 0.4423, 0], ["Nd", "4j", 0, 0.1608, 0.5], ["Nd", "4j", 0, 0.2795, 0.5], ["Ge", "4h", 0.3163, 0, 0.5], ["Ge", "4i", 0, 0.0938, 0], ["Ge", "4j", 0, 0.3733, 0.5], ["Ge", "8p", 0.1818, 0.2156, 0]], "relaxed_in": "r²SCAN", "starting_structure": "a measured one from the Crystallography Open Database"}, "values": {"plasma_frequency_eV": 1.9, "rms_fermi_velocity_1e5_m_per_s": 4.36, "resistivity_times_mean_free_path_1e-16_ohm_m2": 63.8, "lowest_plasma_frequency_eV": 1.15, "highest_plasma_frequency_eV": 2.49, "resistivity_times_mean_free_path_along_best_axis_1e-16_ohm_m2": 39.6, "resistivity_times_mean_free_path_along_worst_axis_1e-16_ohm_m2": 153}, "ground_state": {"method": "r²SCAN", "program": "our DFT code", "energy_above_hull_meV_per_atom": 0, "magnetic_order_without_4f_moments": "none"}, "notes_on_the_results": {"notes": ["The plasma frequency is 2.49 eV along c, 1.82 along a and 1.15 along b, with a root mean square of 1.90. On their own k-mesh, these sums have 0.15 states per eV and atom at the Fermi level.", "The resistivity times λ is 39.6 × 10⁻¹⁶ Ω m² along c, 65.5 along a and 153 along b, with a harmonic mean of 63.8."]}, "run_times": {"this_property": ["Our DFT code, r²SCAN single point with band energies, 13 runs (25 atoms, 96 k-points): from 21 s (bands at 36 k-points) to 2.9 min (bands at 1,233 k-points) on 16 vCPUs (AMD EPYC), summing to 20 min.", "BoltzTraP2, band interpolation and Boltzmann transport, 5 runs (25 atoms, 9 bands): from 3 s (36 irreducible k-points) to 11 s (1,355 irreducible k-points) on 4 vCPUs (AMD EPYC), summing to 24 s.", "BoltzTraP2, band interpolation and Boltzmann transport (25 atoms, 9 bands, 3,700 irreducible k-points): 61 s on 32 vCPUs (AMD EPYC).", "Together these used 5.8 vCPU-hours."]}}